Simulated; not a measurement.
{"formula": "BaAsO2Cl", "space_group": "Cmcm", "property": "relaxed structure and formation energy", "method": {"name": "r²SCAN", "program": "dft", "known_error": "On oxides and halides in our tests, it missed measured formation enthalpies by 0.07 eV per atom and volumes by 1% on average. Its competing phases and elements may have used any of our builds. Put on one zero, their energies agreed within 0.13 meV per atom in nine of ten, but about one magnetic run in fifty ended in another state."}, "notes": ["A learned potential took the relaxation's first steps, and DFT finished it. No distortion of lower symmetry was looked for, except any that an order of spins or orbitals brings, so the crystal may be unstable against one.", "The hull is built from a list of measured and predicted phases of these elements, in the same method. Most of those were relaxed by a learned potential and then loosely by DFT, which in a few left the potential's cell as it was.", "The formation energy is relative to bcc Ba, black As (not its usual form), O₂ molecules and Cl₂ molecules.", "Our list of phases has no other structure of this formula, so none was compared.", "The gap in r²SCAN is typically 20 to 30% too narrow, by our tests."], "values": {"formation_energy_eV_per_atom": -2.19, "energy_above_hull_meV_per_atom": 79, "cohesive_energy_eV_per_atom": 4.57, "band_gap_eV": 3.42, "gap_is_direct": true, "least_direct_gap_eV": 3.42, "density_g_per_cm3": 4.64, "volume_Å3_per_atom": 20.03, "magnetic_order": "none", "dimensions_of_bonding": 3, "is_polar": false, "nearest_neighbours_Å": {"As–O": 1.93, "Ba–O": 2.74, "Ba–Cl": 3.1}, "neighbours": {"Ba": "4 O at 2.74 Å and 4 Cl (2 at 3.10 and 2 at 3.26 Å) [distorted BaO₄Cl₄ square antiprism]", "As": "4 O at 1.93 Å", "O": "2 As at 1.93 Å (103° apart) and 2 Ba at 2.74 Å", "Cl": "4 Ba (2 at 3.10 and 2 at 3.26 Å)"}, "lowest_mixture_of_other_formulas": [{"formula": "Ba2As6O11", "space_group": "P-1", "share_of_atoms": 0.447, "formation_energy_eV_per_atom": -1.792, "structure_is_from": "the Materials Project"}, {"formula": "BaCl2", "space_group": "Fm-3m", "share_of_atoms": 0.282, "formation_energy_eV_per_atom": -2.951, "structure_is_from": "the Materials Project"}, {"formula": "Ba5(AsO4)3Cl", "space_group": "P6_3/m", "share_of_atoms": 0.247, "formation_energy_eV_per_atom": -2.568, "structure_is_from": "the Materials Project"}, {"formula": "As", "share_of_atoms": 0.024}], "energy_above_that_mixture_meV_per_atom": 79}, "structure": {"cell": {"a": 5.749, "b": 13.293, "c": 5.241}, "sites": [["Ba", "4c", 0, 0.1303, 0.25], ["As", "4c", 0, 0.4434, 0.25], ["O", "8e", 0.2914, 0, 0], ["Cl", "4c", 0, 0.7453, 0.25]], "relaxed_in": "r²SCAN", "before_relaxation": {"source": "a calculated one from the Open Quantum Materials Database", "space_group": "Cmcm", "cell": {"a": 5.794, "b": 12.985, "c": 5.331}, "sites": [["Ba", "4c", 0, 0.1321, 0.25], ["As", "4c", 0, 0.4418, 0.25], ["O", "8e", 0.2893, 0, 0], ["Cl", "4c", 0, 0.748, 0.25]]}}, "notes_on_the_results": {"notes": ["Through its 4 O and 4 Cl, Ba shares edges with 6 Ba and 2 As, and corners with 4 Ba and 4 As. Through its 4 O, As shares edges with 2 Ba and 2 As, and corners with 4 Ba.", "The BaCl₂ in the mixture lies 4 meV per atom below its usual form, which is in space group Pnma (COD 1528836).", "No moments survive from a start with parallel spins.", "The band gap is direct, at the zone-boundary point k = (0.5, 0.5, 0). The valence bands are as high at a point near k = (0.44, 0.02, 0), to within 0.01 eV. The conduction bands are as low at a point near k = (0.4, 0, 0), to within 0.01 eV. Here k is in the reciprocal axes of the conventional cell."]}, "run_times": {"relaxation_and_ground_state": ["The learned potential PET-MAD, first guess at the structure, which DFT may not use (10 atoms): 17 s on 4 vCPUs (Intel Xeon).", "r²SCAN single point, 2 runs (10 atoms): 10 s (48 k-points, spin-polarised) and 10 s (200 k-points) on 4 vCPUs (Intel Xeon).", "r²SCAN relaxation (10 atoms, 48 k-points, 5 steps): 7 s on 4 vCPUs (Intel Xeon).", "r²SCAN single point with band energies, 2 runs (10 atoms, 48 k-points): 7 s (bands at 16 k-points) and 10 s (bands at 59 k-points) on 4 vCPUs (Intel Xeon).", "Together these used 4.1 vCPU-minutes."]}}